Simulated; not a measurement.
{"formula": "In7AlP8", "space_group": "F-43m", "property": "core-level shift in X-ray photoemission", "of": {"line": "Al 2p", "reference": "aluminium, in space group 225"}, "method": {"name": "r²SCAN without spin–orbit coupling, with a core electron taken out of one atom in a supercell of 64 atoms, and the valence electrons relaxed (ΔSCF). Our own script subtracts the reference crystal's result", "program": "VASP 6.6.1, with our DFT code and pydefect 0.10.1 for a charged supercell's images", "known_error": "In our tests on 31 lines of mostly covalent crystals with a gap and no oxygen or halogen, it missed the measured shifts by 0.3 eV on average, usually too high, and by about 0.9 in diamond, AlN and ZnS, while in ionic oxides most shifts were about 1 eV too high."}, "notes": ["The hole leaves the supercell charged. The screening part includes a correction of +0.19 eV for its periodic images, with the electrons' permittivity of 9.2 that our DFT code gives in r²SCAN.", "Counted from the valence band's top, as the known error's measurements of such crystals are too, a shift tells as much of that top as of the atom's charge. Counted from the Fermi level, as most spectra are, the line would lie higher by up to that top's real distance from the conduction band. The top is r²SCAN's, whose error differs between kinds of state, so a small shift between two crystals with unlike tops may be the functional's.", "A positive shift is a higher binding energy than the reference's. The initial-state part is from the level's depth in the ground state, and the screening part is positive where the hole is screened less well than in the reference. Satellites, vibrations and surfaces are left out.", "The level's depth is from the crystal's own cell, and the screening part from two runs of the supercell with the same settings, with the hole and without. There the hole's atom is a species of its own, and the others may have softer PAW files.", "The reference was calculated at its measured structure.", "The remaining notes are on the crystal's structure and ground state.", "The gap in r²SCAN+rVV10 is typically 20 to 30% too narrow, by our tests."], "values": {"binding_energy_from_the_valence_band_top_eV": 72.99, "binding_energy_shift_eV": 0.29, "initial_state_part_eV": -0.43, "screening_part_eV": 0.72, "counted_from": "the valence band's top", "reference_counted_from": "the Fermi level"}, "structure": {"cell": {"a": 11.663}, "sites": [["In", "4a", 0, 0, 0], ["In", "24g", 0.0006, 0.25, 0.25], ["Al", "4b", 0.5, 0.5, 0.5], ["P", "16e", 0.3806, 0.3806, 0.3806], ["P", "16e", 0.875, 0.875, 0.875]], "relaxed_in": "r²SCAN+rVV10", "starting_structure": "an ordered model of a disordered alloy, made by putting other elements into a structure from the Materials Project or the Crystallography Open Database and relaxing it with the learned potential PET-OMat"}, "ground_state": {"method": "r²SCAN+rVV10", "program": "our DFT code", "energy_above_hull_meV_per_atom": 9, "magnetic_order": "none"}, "run_times": {"this_property": ["Our DFT code, r²SCAN DFPT permittivity and Born charges with their ground state (16 atoms, 4×4×4 k-mesh, further k-points of its own for the field's response): 49 s on 16 vCPUs (AMD EPYC).", "pydefect, image-charge correction: 2 s on 4 vCPUs (AMD EPYC).", "Its runs, timed or not, include those on its reference."]}}